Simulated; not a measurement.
{"material": "amorphous Ge₁₇Se₅₅S₂₈", "nominal_atomic_percent": {"Ge": 17.0, "S": 28.0, "Se": 55.0}, "how_its_cells_were_made": "A learned potential (a NEP) cooled 6 melts of about 100 atoms (starting temperature 1200 K) at 0.7 K/ps, under 0.3 GPa, and another, PET-MAD, annealed them. VASP, in r²SCAN+rVV10 without spin, then relaxed each glass's atoms and volume at 0 K. The melts were cooled under a load, which was chosen to bring six trial glasses near their measured densities. So fast a quench leaves more disorder than a real glass has, and the composition may really crystallise or unmix.", "cell": "Number 4 of 6. One cell's values scatter about the glass's.", "atoms_in_the_cell": {"Ge": 17, "S": 28, "Se": 55}, "structure": {"method": "A learned potential's quench, last relaxed in r²SCAN+rVV10 by our DFT code.", "cubic_cell_side_angstrom": 14.472, "positions_angstrom": {"Ge": [[13.79, 6.18, 7.06], [7.52, 7.61, 10.62], [10.64, 2.98, 9.77], [13.74, 4.82, 13.3], [10.17, 5.68, 7.59], [3.41, 9.93, 11.65], [11.45, 9.3, 13.27], [5.03, 12.35, 10.68], [1.46, 4.54, 5.74], [6.58, 13.17, 7.68], [12.06, 6.26, 0.77], [10.38, 13.69, 2.22], [12.83, 12.2, 11.95], [4.42, 0.83, 8.96], [11.91, 0.63, 12.32], [0.05, 9.24, 11.25], [1.36, 3.28, 11.72]], "S": [[0.32, 2.86, 13.67], [12.41, 2.33, 10.94], [13.63, 7.88, 8.47], [10.8, 13.45, 7.57], [1.54, 9.61, 12.88], [5.65, 8.55, 9.75], [8.74, 0.75, 2.36], [2.9, 9.06, 3.75], [9.76, 12.29, 0.6], [7.67, 0.69, 7.81], [0.81, 6.67, 5.48], [11.51, 4.9, 13.56], [12.75, 11.02, 13.83], [3.4, 13.09, 3.62], [11.78, 6.26, 6.14], [14.27, 6.34, 0.37], [5.82, 2.34, 2.01], [0.95, 3.14, 4.07], [4.78, 0.09, 11.03], [9.13, 8.45, 9.3], [13.75, 11.1, 10.25], [7.34, 12.15, 5.83], [1.29, 1.5, 10.37], [3.2, 9.16, 1.73], [3.69, 4.52, 6.01], [6.65, 13.61, 4.57], [10.76, 13.01, 4.3], [4.18, 7.89, 11.06]], "Se": [[4.15, 2.53, 5.14], [0.06, 13.32, 7.5], [4.73, 7.72, 1.05], [8.57, 7.44, 7.41], [5.56, 8.36, 6.0], [3.39, 1.69, 14.13], [0.63, 0.57, 6.04], [12.17, 11.33, 3.91], [8.07, 8.12, 12.86], [2.52, 13.94, 0.16], [10.44, 3.5, 2.68], [0.07, 4.02, 7.63], [3.98, 12.79, 1.48], [10.21, 11.44, 8.27], [10.88, 5.35, 9.8], [10.91, 2.32, 7.48], [7.09, 11.88, 9.59], [3.58, 5.67, 0.91], [3.16, 11.28, 9.71], [12.64, 7.88, 11.79], [11.14, 1.61, 14.33], [4.26, 13.52, 7.41], [9.12, 3.7, 6.81], [6.75, 5.36, 10.5], [10.72, 13.22, 11.46], [9.33, 10.06, 12.4], [8.61, 2.26, 10.81], [10.92, 8.32, 0.88], [0.08, 14.2, 3.88], [11.75, 10.0, 7.26], [2.64, 5.94, 13.24], [12.62, 14.1, 8.64], [11.79, 5.38, 2.95], [8.05, 4.15, 12.05], [8.22, 0.71, 4.51], [8.31, 7.47, 3.53], [4.59, 10.12, 4.72], [6.15, 6.75, 4.48], [6.09, 2.24, 8.06], [6.71, 4.38, 1.84], [8.15, 9.75, 3.43], [14.46, 5.14, 11.09], [1.16, 8.14, 9.44], [2.6, 2.33, 8.78], [3.55, 4.25, 11.89], [7.12, 10.04, 1.27], [8.33, 4.18, 3.53], [11.07, 9.62, 5.04], [5.08, 11.2, 12.77], [14.05, 14.11, 12.59], [5.67, 1.48, 14.44], [1.37, 12.27, 3.84], [2.95, 2.84, 3.13], [7.56, 12.29, 1.0], [12.33, 0.33, 1.42]]}}, "density": {"method": "The volume that VASP's r²SCAN+rVV10 gave after the learned potential's quench.", "known_error": "It was about 4% under the measured density in 32 chalcogenide glasses and films.", "g_per_cm3": 3.55}, "thermal_conductivity": {"method": "Calculated by the harmonic theory of Allen and Feldman, in r²SCAN+rVV10 without spin, by our plane-wave PAW DFT code. That relaxed the cell's atoms again at its volume, to 0.003 eV/Å, and found its force constants by perturbation theory, at 300 eV and Γ. They were interpolated to 4×4×4 wavevectors, with the long-ranged forces of the Born charges. A mode's diffusivity sums its couplings to the others by the heat flux, and we gave that sum's delta function a Gaussian's standard deviation of 0.45 meV, which is four spacings of the lower half of the modes. The modes have Bose–Einstein statistics, and the structure is frozen at every temperature. Anharmonicity, the long free paths of sound waves, any electrons' heat and a film's interfaces are left out.", "known_error": "It usually reads low, and it failed its check on changes. For about 35 chalcogenide glasses and films at room temperature, it gave a median of about 0.75 of the measured value, and 0.6 to 1.15 for eight in ten. Most bulk selenides read about 0.7, as did Ge₂Sb₂Te₅, the best-measured film, while one laboratory's films and two Te-rich glasses mostly read high. It followed the changes among bulk Ge–Ga–Se glasses, but among like tellurides it did worse than assuming none. Other temperatures are unchecked, and many such glasses soften or crystallise below 600 K.", "at_300_k_w_per_m_k": 0.131, "along_x_y_and_z_at_300_k_w_per_m_k": [0.13, 0.154, 0.109], "by_temperature_w_per_m_k": {"100 K": 0.119, "150 K": 0.126, "200 K": 0.129, "250 K": 0.13, "300 K": 0.131, "400 K": 0.132, "500 K": 0.132, "600 K": 0.133}}, "dielectric_response": {"method": "Perturbation theory in r²SCAN+rVV10 by our DFT code, on one shifted k-point, with the ions' part from the harmonic modes at Γ. One soft mode can dominate that part in a cell.", "known_error": "These weren't checked against measurements, and defect levels in a quenched cell's gap can inflate them. In 99 chalcogenide cells the electronic constant was a median 6% above that of a method in VASP, and the static one 9%.", "electronic_dielectric_constant": 5.49, "static_dielectric_constant": 6.68, "mean_born_charges_e": {"Ge": 2.46, "S": -0.94, "Se": -0.28}}, "run_times": ["r²SCAN+rVV10 relaxation, perturbation theory with a field and Allen–Feldman sums in our DFT code (100 atoms): 940 s on 16 vCPUs (AMD EPYC)."]}